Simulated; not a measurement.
{"formula": "CsPdPS4", "space_group": "I4/mcm", "property": "band gap", "method": {"name": "HSE06, without phonons or spin–orbit coupling, but for the values that name the coupling", "program": "dft", "known_error": "In our tests on nine compounds of Pd, Pt or Ir without moments, none an oxide, fluoride or chloride, HSE06 missed the measured gap by 0.3 eV on average, either way."}, "notes": ["Coordinates of k are in the reciprocal axes of the conventional cell."], "values": {"band_gap_eV": 2.7, "gap_type": "indirect", "valence_top_at": "zone-boundary point k = (0, 0, 1)", "conduction_bottom_at": "zone-boundary point k = (0.5, 0.5, 0)", "least_direct_gap_eV": 2.79, "least_direct_gap_at": "zone-boundary point k = (0.5, 0.5, 0)", "band_gap_with_spin_orbit_eV": 2.69}, "structure": {"cell": {"a": 8.481, "c": 12.308}, "sites": [["Cs", "4a", 0, 0, 0.25], ["Pd", "4d", 0, 0.5, 0], ["P", "4b", 0, 0.5, 0.25], ["S", "16l", 0.1297, 0.6297, 0.1415]], "relaxed_in": "r²SCAN+rVV10", "starting_structure": "a calculated one, made by putting other elements into a structure from the Materials Project or the Crystallography Open Database and relaxing it with the learned potential PET-OMat"}, "ground_state": {"method": "r²SCAN+rVV10", "program": "dft", "energy_above_hull_meV_per_atom": 5, "band_gap_eV": 1.7, "magnetic_order": "none"}, "notes_on_the_results": {"notes": ["The gap with spin–orbit coupling is HSE06's, less the 0.01 eV that the coupling takes from the gap in r²SCAN on this structure."]}, "run_times": {"this_property": ["HSE06 single point with band energies (14 atoms, 3×3×3 k-mesh, bands at 5 k-points): 25 s on 16 vCPUs (Intel Xeon).", "r²SCAN single point, 2 runs (14 atoms): 11 s (3×3×3 k-mesh) and 18 s (5×5×5 k-mesh) on 4 vCPUs (Intel Xeon).", "r²SCAN single point with band energies (14 atoms, 3×3×3 k-mesh, bands at 37 k-points): 12 s on 16 vCPUs (Intel Xeon).", "r²SCAN single point with band energies (14 atoms, 3×3×3 k-mesh, bands at 25 k-points): 14 s on 4 vCPUs (Intel Xeon).", "r²SCAN+SOC single point with band energies (14 atoms, 3×3×3 k-mesh, with a search for the band edges over many further k-points): 13 s on 16 vCPUs (Intel Xeon).", "Together these used 16 vCPU-minutes.", "Of these, the runs added for a study of the band edges with spin–orbit coupling (methods run: r²SCAN, r²SCAN+SOC) used 9.5 vCPU-minutes.", "A calculation may also rest on runs that weren't added for it."]}}